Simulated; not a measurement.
{"formula": "CoSn2F6·6H2O", "space_group": "P-1", "property": "magnetic ground state among collinear orders", "method": {"name": "r²SCAN+U+rVV10 (U = 2.3 eV on Co)", "program": "dft", "known_error": "On oxides and halides with a U in our tests, it told rightly whether a magnet has a net moment or is an antiferromagnet in 158 of 184, missed measured ordered moments by 0.3 μB on average, and gave an order to 10 of 11 that really have none. Its competing phases and elements may have used any of our builds. Put on one zero, their energies agreed within 0.13 meV per atom in nine of ten, but about one magnetic run in fifty ended in another state."}, "notes": ["The moments are spins alone, and a site's is that within a sphere whose radius is about 0.4 of its atom's shortest bond.", "The values with spin–orbit coupling rest on a further run, with no atom moved and the spins started along c. All the others leave it out.", "In our tests on oxides, the gap in r²SCAN with a U missed measured ones by 0.5 eV on average, and was about as often too wide as too narrow."], "caution": "Some of these results are doubtful; see the notes after them.", "structure": {"cell": {"a": 6.546, "b": 6.963, "c": 6.879, "alpha": 77.11, "beta": 69.8, "gamma": 80.04}, "sites": [["Co", "1a", 0, 0, 0], ["Sn", "2i", 0.3455, 0.3783, 0.3271], ["O", "2i", 0.1724, 0.2444, 0.8397], ["O", "2i", 0.2026, 0.8304, 0.7645], ["O", "2i", 0.2122, 0.8882, 0.1685], ["H", "2i", 0.0824, 0.367, 0.8054], ["H", "2i", 0.1158, 0.7427, 0.7387], ["H", "2i", 0.2468, 0.9275, 0.633], ["H", "2i", 0.2665, 0.2775, 0.9091], ["H", "2i", 0.2476, 0.9657, 0.2535], ["H", "2i", 0.3498, 0.8209, 0.0883], ["F", "2i", 0.0346, 0.4188, 0.292], ["F", "2i", 0.3015, 0.0806, 0.4096], ["F", "2i", 0.4346, 0.3174, 0.023]], "relaxed_in": "r²SCAN+U+rVV10 (U = 2.3 eV on Co)", "starting_structure": "a measured one from the Crystallography Open Database"}, "values": {"magnetic_order": "ferromagnetic", "kind_of_order_is_decided_in_this_method": false, "net_moment_μB_per_formula_unit": 3.0, "magnetisation_T": 0.12, "site_moments_μB": {"Co": 2.63}, "with_spin_orbit": {"sizes_of_spin_moments_μB": {"Co": 2.63}, "net_spin_moment_μB_per_formula_unit": 3.0}, "without_it_on_the_same_k_points": {"sizes_of_spin_moments_μB": {"Co": 2.63}, "net_spin_moment_μB_per_formula_unit": 3.0}, "list_of_orders": [{"order": "spins opposed in all of the Co–Co pairs at 6.55 Å, all at 6.88 Å and none at 6.96 Å", "energy_meV_per_magnetic_atom": -0.1}, {"order": "spins opposed in all of the Co–Co pairs at 6.55 Å, none at 6.88 Å and none at 6.96 Å", "energy_meV_per_magnetic_atom": -0.1}, {"order": "spins opposed in none of the Co–Co pairs at 6.55 Å, none at 6.88 Å and all at 6.96 Å", "energy_meV_per_magnetic_atom": -0.1}, {"order": "spins opposed in none of the Co–Co pairs at 6.55 Å, all at 6.88 Å and all at 6.96 Å", "energy_meV_per_magnetic_atom": 0.0}, {"order": "parallel spins", "energy_meV_per_magnetic_atom": 0}]}, "ground_state": {"method": "r²SCAN+U+rVV10", "program": "dft", "energy_above_hull_meV_per_atom": 0}, "notes_on_the_results": {"notes": ["By their coarse meshes of k-points, the list's energies can be several meV off.", "The lowest orders that were compared lie within 1 meV per magnetic atom of each other, so in this method the crystal would order only below about 10 K, if at all, unless other pairs of spins couple more strongly.", "Its volume ends 8% smaller than in the measured structure from which it began. The calculation leaves out thermal and zero-point expansion.", "The magnetic order is undecided, since the lowest states are too close to rank with confidence. One of them has opposed spins and no net moment, and the values are for another.", "No state is clearly lower than this one, of those found from nine collinear starts. The list's distances and energies, per Co, are from rougher runs with fewer k-points, on the structure relaxed from parallel spins. With the full k-points, and relaxed only where that promised a gain, the best other state lies 0.1 meV per Co lower. That is so slight that parallel spins are shown by convention. The list leaves out further states, from 0.0 up.", "The electrons with a U may settle in several states, and this is the lowest that a search found in this cell."]}}